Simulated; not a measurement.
{"series": "Reduction of M(III) with 1 × chloride, at a net charge of +2, to M(II), with no proton", "what_changes": "the element M", "about": "These values are gathered from the members' own records, and the series may have further members that aren't given here. A pair of members is compared in the methods that have both. The methods disagree on it if two put it in opposite orders, each by more than any stated margin, and it's otherwise too close to tell if one is within that margin. Signs are counted likewise. A percentage is null where the mean size is within the margin. Agreement between methods doesn't show that they're right.", "quantities": [{"quantity": "standard potential against the hydrogen electrode, in V, with 12 outer waters", "methods_and_checks": ["Single points in def2-TZVPD and SMD water, with any CCSD(T) in a local approximation (DLPNO) and near its basis limit, on B3LYP-D4's structures and vibrations of the lowest forms that a learned potential proposed, at 25 °C. Any CCSD(T) has ωB97M-V's outer waters. All methods share their arrangements, which scatter by about 6 kJ/mol a solute, so small differences between members may be chance. Against 76 potentials that were measured, or follow from measured constants, ωB97M-V's values with 12 outer waters were 0.20 V off on average (34% of their mean size), with a mean error of +0.12. The other methods' average misses were: PBE0-D3(BJ) 0.19, r²SCAN-D4 0.31, CCSD(T) 0.08 (on 12). Between like-charged cases that differ only in the ion or the ligand, the 104 changes were off by 35% of their measured mean size, and 96% of the 83 of 0.2 V or more had the right sign. Within one oxidation state, the 46 changes were off by 14% of their measured mean size, and 100% of the 35 of 0.2 V or more had the right sign. The check of ωB97M-V, whose marks were 0.3 V, 50% and 85%, was passed."], "members": [{"member": "V", "note": "[VCl(H₂O)₅]²⁺ + e⁻ ⇌ [VCl(H₂O)₅]⁺.", "ωB97M-V": -0.07, "PBE0-D3(BJ)": -0.11, "r²SCAN-D4": -0.34}, {"member": "Cr", "note": "[CrCl(H₂O)₅]²⁺ + e⁻ ⇌ [CrCl(H₂O)₄]⁺ + H₂O.", "ωB97M-V": -0.26, "PBE0-D3(BJ)": -0.16, "r²SCAN-D4": -0.72}, {"member": "Mn", "note": "[MnCl(H₂O)₅]²⁺ + e⁻ ⇌ [MnCl(H₂O)₅]⁺.", "ωB97M-V": 1.52, "PBE0-D3(BJ)": 1.46, "r²SCAN-D4": 0.91}, {"member": "Fe", "note": "[FeCl(H₂O)₅]²⁺ + e⁻ ⇌ [FeCl(H₂O)₅]⁺.", "ωB97M-V": 0.95, "PBE0-D3(BJ)": 0.8, "r²SCAN-D4": 0.27}, {"member": "Co", "note": "[CoCl(H₂O)₅]²⁺ + e⁻ ⇌ [CoCl(H₂O)₅]⁺.", "ωB97M-V": 1.88, "PBE0-D3(BJ)": 2.09, "r²SCAN-D4": 1.15}, {"member": "Ni", "note": "[NiCl(H₂O)₅]²⁺ + e⁻ ⇌ [NiCl(H₂O)₅]⁺. Its record lists a doubt.", "ωB97M-V": 2.71, "PBE0-D3(BJ)": 2.59, "r²SCAN-D4": 1.89}], "agreement": {"margin": 0.05, "all methods": {"on_each_member's_sign": {"agree": 6, "disagree": 0}, "on_each_pair's_order": {"agree": 14, "disagree": 0, "too_close_to_tell": 1}}, "PBE0-D3(BJ) against ωB97M-V": {"on_each_member's_sign": {"agree": 6, "disagree": 0}, "on_each_pair's_order": {"agree": 14, "disagree": 0, "too_close_to_tell": 1}, "mean_difference": -0.01, "mean_absolute_difference_as_percent_of_the_mean_size": 9.2, "mean_absolute_difference_in_changes_between_members_as_percent_of_their_mean_size": 11.7}, "r²SCAN-D4 against ωB97M-V": {"on_each_member's_sign": {"agree": 6, "disagree": 0}, "on_each_pair's_order": {"agree": 15, "disagree": 0}, "mean_difference": -0.595, "mean_absolute_difference_as_percent_of_the_mean_size": 48.3, "mean_absolute_difference_in_changes_between_members_as_percent_of_their_mean_size": 17.1}}}, {"quantity": "standard potential against the hydrogen electrode, in V, with no outer waters", "methods_and_checks": ["Single points in def2-TZVPD and SMD water, with any CCSD(T) in a local approximation (DLPNO) and near its basis limit, on B3LYP-D4's structures and vibrations of the lowest forms that a learned potential proposed, at 25 °C. Each species' form was chosen by ωB97M-V, allowing for outer waters, and so needn't be its lowest without them, or in another method. Against 76 potentials that were measured, or follow from measured constants, ωB97M-V's values with no outer waters were 0.47 V off on average (83% of their mean size), with a mean error of +0.43. The other methods' average misses were: PBE0-D3(BJ) 0.36, r²SCAN-D4 0.27, LC-ωPBE-D3(BJ) 0.44, CCSD(T) 0.29 (on 12). Between like-charged cases that differ only in the ion or the ligand, the 104 changes were off by 29% of their measured mean size, and 99% of the 83 of 0.2 V or more had the right sign. Within one oxidation state, the 46 changes were off by 18% of their measured mean size, and 100% of the 35 of 0.2 V or more had the right sign. The check of ωB97M-V, whose marks were 0.3 V, 50% and 85%, was missed."], "members": [{"member": "V", "note": "[VCl(H₂O)₅]²⁺ + e⁻ ⇌ [VCl(H₂O)₅]⁺.", "ωB97M-V": 0.49, "PBE0-D3(BJ)": 0.28, "r²SCAN-D4": 0.07, "LC-ωPBE-D3(BJ)": 0.4}, {"member": "Cr", "note": "[CrCl(H₂O)₅]²⁺ + e⁻ ⇌ [CrCl(H₂O)₄]⁺ + H₂O.", "ωB97M-V": 0.39, "PBE0-D3(BJ)": 0.23, "r²SCAN-D4": -0.24, "LC-ωPBE-D3(BJ)": 0.34}, {"member": "Mn", "note": "[MnCl(H₂O)₅]²⁺ + e⁻ ⇌ [MnCl(H₂O)₅]⁺.", "ωB97M-V": 2.16, "PBE0-D3(BJ)": 1.89, "r²SCAN-D4": 1.42, "LC-ωPBE-D3(BJ)": 1.97}, {"member": "Fe", "note": "[FeCl(H₂O)₅]²⁺ + e⁻ ⇌ [FeCl(H₂O)₅]⁺.", "ωB97M-V": 1.57, "PBE0-D3(BJ)": 1.23, "r²SCAN-D4": 0.72, "LC-ωPBE-D3(BJ)": 1.53}, {"member": "Co", "note": "[CoCl(H₂O)₅]²⁺ + e⁻ ⇌ [CoCl(H₂O)₅]⁺.", "ωB97M-V": 2.49, "PBE0-D3(BJ)": 2.47, "r²SCAN-D4": 1.63, "LC-ωPBE-D3(BJ)": 2.3}, {"member": "Ni", "note": "[NiCl(H₂O)₅]²⁺ + e⁻ ⇌ [NiCl(H₂O)₅]⁺. Its record lists a doubt.", "ωB97M-V": 3.33, "PBE0-D3(BJ)": 3.05, "r²SCAN-D4": 2.43, "LC-ωPBE-D3(BJ)": 3.08}], "agreement": {"margin": 0.05, "all methods": {"on_each_member's_sign": {"agree": 5, "disagree": 1}, "on_each_pair's_order": {"agree": 14, "disagree": 0, "too_close_to_tell": 1}}, "PBE0-D3(BJ) against ωB97M-V": {"on_each_member's_sign": {"agree": 6, "disagree": 0}, "on_each_pair's_order": {"agree": 14, "disagree": 0, "too_close_to_tell": 1}, "mean_difference": -0.213, "mean_absolute_difference_as_percent_of_the_mean_size": 12.3, "mean_absolute_difference_in_changes_between_members_as_percent_of_their_mean_size": 9.5}, "r²SCAN-D4 against ωB97M-V": {"on_each_member's_sign": {"agree": 5, "disagree": 1}, "on_each_pair's_order": {"agree": 15, "disagree": 0}, "mean_difference": -0.733, "mean_absolute_difference_as_percent_of_the_mean_size": 42.2, "mean_absolute_difference_in_changes_between_members_as_percent_of_their_mean_size": 15.0}, "LC-ωPBE-D3(BJ) against ωB97M-V": {"on_each_member's_sign": {"agree": 6, "disagree": 0}, "on_each_pair's_order": {"agree": 15, "disagree": 0}, "mean_difference": -0.135, "mean_absolute_difference_as_percent_of_the_mean_size": 7.8, "mean_absolute_difference_in_changes_between_members_as_percent_of_their_mean_size": 7.4}}}]}